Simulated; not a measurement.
{"formula": "BiCu2InSe4", "space_group": "I-42m", "property": "large polarons", "method": {"name": "r²SCAN+rVV10, by Fröhlich's model and Feynman's solution of it, from the band masses, the Born charges and the vibrations at Γ, with the response to a field in r²SCAN", "program": "dft", "known_error": "In our tests on six simple semiconductors and halides, the electrons' coupling lay within 20% of the value that follows from measurements in five (listed by Devreese, arXiv:cond-mat/0004497) and was half of it in CuCl (whose measured phonon we took from memory), and holes, edges of d or f bands and compounds of Pb, Bi or Po weren't tested."}, "notes": ["Spin–orbit coupling is left out. Where an edge is made of the levels of Bi or In or Se, other than s levels, it can change that carrier's mass severalfold, and the other values change with the mass.", "Masses are in electron masses, at the polar phonons' energy from each band edge, and α is the Fröhlich coupling. The model leaves out short-range forces, which can trap a carrier whatever its α.", "Here k is in the reciprocal vectors of the cell that is given.", "The remaining notes are on the crystal's structure and ground state.", "r²SCAN+rVV10 puts Cu's and Ag's filled d levels too high, so such a compound's gap is typically 0.6 to 1.1 eV too narrow, and can close.", "With spin–orbit coupling a gap in r²SCAN+rVV10 is usually too narrow, so it needn't be nearer the real one than the gap without."], "caution": "Some of these results are doubtful; see the notes after them.", "values": {"electron_frohlich_coupling": null, "electron_polaron_binding_meV": null, "electron_polaron_mass_m_e": null, "hole_frohlich_coupling": null, "hole_polaron_binding_meV": null, "hole_polaron_mass_m_e": null, "mean_longitudinal_polar_phonon_meV": null}, "structure": {"cell": {"a": 5.967, "c": 11.597}, "sites": [["Bi", "2a", 0, 0, 0], ["Cu", "4d", 0, 0.5, 0.25], ["In", "2b", 0, 0, 0.5], ["Se", "8i", 0.233, 0.233, 0.3522]], "relaxed_in": "r²SCAN+rVV10", "starting_structure": "a calculated one from the Alexandria database"}, "ground_state": {"method": "r²SCAN+rVV10", "program": "dft", "energy_above_hull_meV_per_atom": 90, "magnetic_order": "none"}, "notes_on_the_results": {"notes": ["A polar vibration is so soft that the coupling depends on small errors in the forces. The lowest polar one lies at 31 cm⁻¹, and its kinetic energy is 41% Se, 31% Cu and 27% Bi. Adding (2.5 meV)² to the square of each vibration's energy changes the coupling by more than our limit of 8%.", "ε∞ is 10.59 and ε₀ is 15.5, and 1/ε∞ − 1/ε₀, as a mean over directions, is 0.0296. The longitudinal polar modes that screen most lie between 4 and 26 meV. One mean stands for them only roughly. Of all this, only ε∞ counts as a value.", "Electrons, at a point near k = (0, 0, 0.77): the conductivity mass is 0.62, and α uses ⟨√m⟩² = 0.73. Summed over the polar modes, α is 0.74, and with a mean phonon of 16 meV the length √(ħ/2mω) is 18.1 Å. The polaron is bound by 11.9 meV, and its mass is 0.73. With the band's anisotropy, the coupling is taken to add to the polaron's mass as α = 0.95 would in a round band. By direction and band, the masses run from about 0.43 to 3.3 or more, so one mass stands for them only roughly. None of these numbers for the electrons counts as a value, since they rest on that soft vibration.", "Holes, at a point near k = (0.36, 0, 1): the conductivity mass is 1.4, and α uses ⟨√m⟩² = 1.6. Summed over the polar modes, α is 1.15, and with a mean phonon of 16 meV the length √(ħ/2mω) is 12.5 Å. The polaron is bound by 18.2 meV, and its mass is 1.8. With the band's anisotropy, the coupling is taken to add to the polaron's mass as α = 1.35 would in a round band. By direction and band, the masses run from about 0.76 to 3.3 or more, so one mass stands for them only roughly. Another valley at a point near k = (0.03, 0.01, 0), 0.08 eV further from the gap, is left out. None of these numbers for the holes counts as a value, since they rest on that soft vibration.", "In this method a strain lowers the structure's energy, so it is mechanically unstable, and these values are for it undistorted.", "With so narrow a calculated gap, ε∞ and a light band's mass can be far off, and the polarons' values with them."]}, "run_times": {"this_property": ["r²SCAN+rVV10 finite-difference Γ-point phonons with their ground state (8 atoms, 147 k-points): 88 s on 16 vCPUs (Intel Xeon).", "r²SCAN DFPT permittivity and Born charges with their ground state (8 atoms, 147 k-points, further k-points of its own for the field's response): 28 s on 16 vCPUs (AMD EPYC).", "r²SCAN+rVV10 single point with band energies, 5 runs (8 atoms, 147 k-points): from 22 s (bands at 1 k-point) to 45 s (bands at 50 k-points) on 4 vCPUs (Intel Xeon), summing to 2.4 min.", "r²SCAN+rVV10 single point with band energies (8 atoms, 147 k-points, bands at 99 k-points): 19 s on 16 vCPUs (Intel Xeon).", "Together these used 45 vCPU-minutes."]}}